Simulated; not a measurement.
{"formula": "LiSr2PuO6", "space_group": "P2_1/c", "property": "orbital make-up of the electronic states", "method": {"name": "r²SCAN+U (U = 1 eV on Pu), with Löwdin's projections of the states", "program": "dft", "known_error": "We haven't tested it with a U on an f shell, and without a U another choice of orbitals often changes a share by 10 to 60% of itself, and typically moves a centre by 0.1 eV, or by 0.3 for an early metal's d and 0.7 for a metal's p."}, "notes": ["The DFT code projects the states on free atoms' orbitals, made orthogonal by Löwdin's method, and our own script averages over energy, so counts and shares are approximate.", "A shell's centre is the mean energy of the middle 80% of its filled states, over all its element's atoms, and its marks are the means around their 10% and 90% points. Its count includes its share of the bonds, so a formally empty shell has one too.", "What a shell has below the lowest energy that is counted, as in the 2s bands of N, O and F, is left out, so its count can be short.", "Energies are from the valence-band top, and states are counted down to −12 eV. A shell may have gaps between its marks, so its centre is a mean and needn't be a level. Weight in a distant band can pull a mark far out, and the centre too.", "The U lowers the filled states of the shell that it acts on and raises the empty ones, so these figures depend on its size.", "In reality the 5f states of Pu are much changed by spin–orbit coupling and by correlation, which are left out, so their figures are only a rough guide.", "The shares of the highest filled and the lowest empty state are means over any states that are degenerate with them. Those within 0.3 eV can differ, since a flatter band nearby can outweigh that state.", "The rest of the states lies in shells that aren't named, such as most elements' outer s, or in no orbital, as between the atoms. Most metals' empty p shells aren't projected on, so their neighbours' counts and shares take in part of that weight.", "The empty d shell of Sr is projected on for the shares, and not for the counts.", "The d shells of Sr and Pu are wide enough to take in part of the neighbours' states, so their weight in the filled states can be too high.", "The remaining notes are on the crystal's structure and ground state.", "With spin–orbit coupling a gap in r²SCAN+U is usually too narrow, so it needn't be nearer the real one than the gap without.", "r²SCAN+U can choose the wrong magnetic order, or give one to a crystal that really has none."], "caution": "The crystal's structure or ground state is in some doubt; see the notes after the results.", "structure": {"cell": {"a": 5.769, "b": 5.802, "c": 9.916, "beta": 125.41}, "sites": [["Li", "2a", 0, 0, 0], ["Sr", "4e", 0.2416, 0.0374, 0.7481], ["Pu", "2d", 0.5, 0, 0.5], ["O", "4e", 0.188, 0.2017, 0.464], ["O", "4e", 0.2605, 0.7238, 0.46], ["O", "4e", 0.3326, 0.0185, 0.2595]], "relaxed_in": "r²SCAN+U (U = 1 eV on Pu)", "starting_structure": "a calculated one from the Alexandria database"}, "values": {"filled_shells": {"Pu 6d": {"electrons_per_atom": 1.7, "centre_eV": -3.2, "lower_mark_eV": -3.7, "upper_mark_eV": -2.6}, "Pu 5f": {"electrons_per_atom": 4.7, "centre_eV": -1.81, "lower_mark_eV": -2.8, "upper_mark_eV": -0.6}, "O 2p": {"electrons_per_atom": 4.8, "centre_eV": -1.88, "lower_mark_eV": -3.4, "upper_mark_eV": -0.4}}, "shares_within_0.3_eV_of_the_valence_band_top_percent": {"O 2p": 81, "Pu 5f": 10, "Sr 4d": 2, "the rest": 8}, "shares_within_0.3_eV_of_the_conduction_band_bottom_percent": {"Pu 5f": 78, "O 2p": 17, "Sr 4d": 2, "the rest": 2}, "shares_of_the_highest_filled_state_percent": {"O 2p": 79, "Pu 5f": 11, "Sr 4d": 2, "the rest": 9}, "shares_of_the_lowest_empty_state_percent": {"Pu 5f": 80, "O 2p": 14, "Sr 4d": 4, "the rest": 2}}, "ground_state": {"method": "r²SCAN+U", "program": "dft", "energy_above_hull_meV_per_atom": 0, "magnetic_order": "antiferromagnetic", "kind_of_order_is_decided_in_this_method": false}, "notes_on_the_results": {"notes": ["The remaining notes are on the crystal's structure and ground state.", "The ground state's moments on plutonium are the spins alone, without the orbital moments that spin–orbit coupling brings. The real moments on plutonium, and their order, may be quite different, or they may vanish.", "The magnetic order is undecided, since the lowest states are too close to rank with confidence.", "The gap depends on the order: in r²SCAN+U and on the same k-points, another state, with a net moment of 1.0 μB per formula unit, has a gap that is 0.12 eV narrower.", "The electrons with a U may settle in several states, and this is the lowest that a search found in this cell."]}, "run_times": {"this_property": ["r²SCAN+U single point with density of states, 2 runs (20 atoms, 75 k-points, 700-point k-mesh for the density of states, spin-polarised): 2.1 to 7.0 min each on 16 vCPUs.", "Of these, the runs added for the analysis of the shells (methods run: r²SCAN+U) used 1.9 vCPU-hours.", "Of these, the runs added for the analysis of the band edges (methods run: r²SCAN+U) used 34 vCPU-minutes.", "A calculation may also rest on runs that weren't added for it."]}}